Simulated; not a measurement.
{"formula": "FePdAu", "space_group": "Cmcm", "property": "optical response and colour of a metal", "method": {"name": "r²SCAN", "program": "dft", "known_error": "In our tests on 21 metals, its reflectance near 633 nm missed the measured one by 4 percentage points in the median, but by 19 to 28 in copper, TiN and AuAl₂, and in an earlier test by 38 in VN."}, "notes": ["The spectrum is that of independent particles, without local fields or spin–orbit coupling. The free electrons' damping isn't calculated, but taken as 0.1 eV. The transitions between bands are smeared by 0.1 eV, and their lifetimes, which would smooth peaks and dips, are left out.", "A reflectance is a flat surface's at normal incidence, and the colour is that of its mirror reflection in daylight. They and ε are means over polarisations. The film is free-standing and has that mean ε, and the sunlight is AM1.5G. The sphere is far smaller than the wavelength, and a value for a range is a mean over photon energy.", "r²SCAN puts the filled d bands of Au too high, so any transitions from them begin too low, in a true metal by some tenths of an eV. These are the figures of the magnetic order that is given, and can change much with that order. The plasma energy and colour can be far off if the moments are false.", "The lowest plasmon is taken as the first energy at which ε₁ rises through zero with an ε₂ under 2, or under 5 if that zero is sharp.", "The remaining notes are on the crystal's structure and ground state.", "r²SCAN puts the magnetic metals Cr, Fe and Co too low in energy beside many of their compounds, so one that has been made can seem unstable, most of all where that element is among its competing phases.", "r²SCAN can give a metal moments that are too large, or that the real one lacks, and can choose the wrong order."], "values": {"unscreened_plasma_energy_of_free_electrons_eV": 6.19, "least_unscreened_plasma_energy_over_polarisations_eV": 5.76, "polarisation_of_plasmon_and_onset": "along a", "lowest_plasmon_eV": null, "interband_onset_eV": null, "reflectance_percent": {"450 nm": 55, "550 nm": 55, "633 nm": 57, "650 nm": 58}, "permittivity_at_633_nm": {"ε1": -4.4, "ε2": 18}, "interband_ε2": {"0.5 eV": 57, "0.75 eV": 31, "1 eV": 23, "1.25 eV": 24, "1.5 eV": 21, "2 eV": 17, "3 eV": 15, "5 eV": 5.6}, "plasmonic_quality_−ε1/ε2_at_633_nm": 0.25, "colour_CIELAB": {"L*": 79, "a*": 0, "b*": 0, "C*": 1}, "sunlight_absorbed_by_an_opaque_piece_percent": 34, "daylight_through_a_10_nm_film_percent": 24, "width_of_hyperbolic_range_eV": 0.0, "absorption_of_a_small_sphere_in_water_um2_per_um3": {"400 to 700 nm": 16, "700 to 1350 nm": 5.3}, "mean_interband_ε2_from_800_to_2500_nm": 28}, "structure": {"cell": {"a": 3.851, "b": 11.883, "c": 3.943}, "sites": [["Fe", "4c", 0, 0.0761, 0.25], ["Pd", "4c", 0, 0.4237, 0.25], ["Au", "4c", 0, 0.7485, 0.25]], "relaxed_in": "r²SCAN", "starting_structure": "a calculated one from the Alexandria database"}, "ground_state": {"method": "r²SCAN", "program": "dft", "energy_above_hull_meV_per_atom": 61, "magnetic_order": "ferromagnetic"}, "notes_on_the_results": {"notes": ["The free electrons' plasma energy is 6.19 eV (6.6 along a, 5.8 along b and 6.2 along c). The plasmon is given for light polarised along a, where the crystal conducts best. That polarisation's ε₁ first rises through zero at 8.93 eV, but with an ε₂ of 2.4 that is too damped to count as a plasmon. With such a loss a zero counts only if its width is under a fifth of its energy, and this one's width is 8.45 eV. That polarisation has no plasmon up to 24 eV.", "For light polarised along a, the ε₂ of the transitions between bands is already over 1 at 0.3 eV, the lowest energy that is looked at, so no onset is given.", "At 633 nm, depending on the polarisation, it reflects 53% along a, 55% along b and 62% along c, a contrast of 9 points.", "The absorption of a small sphere of it in water has no strong, clear peak between 0.5 and 5 eV, but rises to 92 μm² per μm³ by 5 eV. The sphere's plasmon needs ε₁ near −3.5 and a small ε₂.", "From 7.77 eV to 8 eV, the highest that is looked at, ε₁ is negative for one polarisation and positive for another. But to count as hyperbolic it has to be larger in size than ε₂ in both, and no such range is 0.05 eV wide. Within that stretch it comes nearest at 7.99 eV, where ε is −0.55 + 3.0i along a, 0.15 + 2.9i along b and −0.37 + 3.1i along c."]}, "run_times": {"this_property": ["r²SCAN single point with independent-particle optics (6 atoms, 972 k-points, 107 bands, k·p interpolation between the k-points, spin-polarised): 5.0 min on 4 vCPUs (Intel Xeon)."]}}